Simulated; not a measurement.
{"formula": "Ba3Nb2O2(PO4)4", "space_group": "P-1", "property": "point defect", "of": {"defect": "Ba vacancy", "site": ["Ba", "2i", 0.5056, 0.7706, 0.4067]}, "method": {"name": "r²SCAN supercell at one k-point, searched from several starting structures in PBEsol, corrected for its size, and set against HSE06's band edges", "program": "VASP 6.6.1, with our DFT code for the band edges and the permittivity, and pydefect 0.10.1 for the correction", "known_error": "This sort of defect wasn't checked systematically, but donors' levels deeper than 0.1 eV were 0.4 eV from measured ones on average, and anion vacancies' 0.6 eV; formation energies were 0.5 eV off for Schottky and Frenkel pairs, nearly all in halides, and a like calculation of neutral oxygen vacancies was 0.8 eV off."}, "notes": ["Only the nearest neighbours are listed, so longer bonds may be left out.", "The remaining notes are on the crystal's structure and ground state.", "In a wide-gap oxide of Ti, V, Nb, Ta, Mo or W, the gap in r²SCAN is typically 0 to 15% below the measured edge of absorption, by our tests."], "caution": "Some of these results are doubtful; see the notes after them.", "structure": {"cell": {"a": 4.943, "b": 8.986, "c": 9.564, "alpha": 87.42, "beta": 79.97, "gamma": 78.92}, "sites": [["Ba", "1a", 0, 0, 0], ["Ba", "2i", 0.5056, 0.7706, 0.4067], ["Nb", "2i", 0.2339, 0.6162, 0.7714], ["P", "2i", 0.2034, 0.6306, 0.1396], ["P", "2i", 0.3188, 0.1232, 0.2793], ["O", "2i", 0.034, 0.7525, 0.2406], ["O", "2i", 0.0462, 0.1871, 0.2169], ["O", "2i", 0.0652, 0.4902, 0.1396], ["O", "2i", 0.249, 0.0676, 0.4304], ["O", "2i", 0.232, 0.5691, 0.5956], ["O", "2i", 0.2558, 0.6919, 0.9878], ["O", "2i", 0.4677, 0.2608, 0.2865], ["O", "2i", 0.4881, 0.5718, 0.1913], ["O", "2i", 0.4935, 0.0011, 0.1797]], "relaxed_in": "r²SCAN", "starting_structure": "a measured one from the Crystallography Open Database"}, "values": {"stable_charges": null, "transition_levels": null, "formation_energy_with_fermi_level_at_valence_band_top_eV": null, "formation_energy_with_fermi_level_in_mid_gap_eV": null}, "ground_state": {"method": "r²SCAN", "program": "our DFT code", "energy_above_hull_meV_per_atom": 0, "magnetic_order": "none"}, "notes_on_the_results": {"notes": ["Charges from +2 to −2 were calculated, in a supercell of 81 atoms whose images lie 11.1 Å apart. There, at one mean-value k-point, away from Γ, VASP relaxed 50 defect structures with PBEsol, and then, with r²SCAN, the best at each charge that the defect held. A relaxation stops, often at its first step in the second functional, once it is predicted to gain under 4 meV more in the first or 8 meV in the second, and that gain is counted. One that runs out of steps may have up to 50 meV left. The size correction (after Kumagai and Oba) uses a static permittivity of 8.2 to 12.4 by axis. Of two sites it is on the one that is lowest at a charge of −2, by 0.04 eV in PBEsol. Its other charges were started only there, and on another site its levels may differ.", "The band edges are HSE06's, by our DFT code, 4.9 eV apart. Aligned by the mean electrostatic potential, HSE06's valence-band top lies 0.80 eV below r²SCAN's, and its conduction-band bottom 0.44 eV above r²SCAN's, whose gap is 3.66 eV with the supercell's settings. Unless it is said below, a deep level stays put while those edges move, so its depth changes by that edge's shift.", "The defect's levels aren't settled, since at a charge of 0 the whole cell rearranged. Started from the same rearrangement, the perfect supercell gains nothing that matters in PBEsol, so the rearrangement is the defect's own, and reaches too far for this cell.", "The study goes on without counting those runs of the defect, so none of the numbers below is settled. As the Fermi level rises through the gap, the defect's charge goes from +2 to −1, then −2. (+2/−1) isn't settled: at a charge of 0, a state that holds its hole may be missing. The charge of +2 may not be stable at all, since the state at a charge of 0 may lie lower. (−1/−2) lies 2.08 eV above the valence-band top and 2.81 eV below the conduction-band bottom: its hole traps itself on a pair of O that were 2.60 Å apart. That comes from the closed shell's own orbital, counted from the band edge, which avoids the self-interaction that spreads such a carrier. This level moves with that edge, so HSE06's shift is no part of its depth.", "At a charge of −2, its 9 nearest O (at first 2.73 to 3.08 Å away) move by up to 0.3 Å outwards and 0.2 Å inwards. At a charge of +2, one O atom nearby moves 3.5 Å, into the empty site, and then has 2 O at 1.46 Å. At a charge of −1 the defect has the trapped hole. It is shared by two O, which close from 2.60 to 2.41 Å and hold 63% and 28% of its orbital.", "Formation energy, not settled: 2.09 eV with the Fermi level in mid-gap (2.39 eV at the valence-band top and −2.80 eV at the conduction-band bottom), under the conditions of growth that favour the defect most, with a chemical potential, counted from the element at 0 K, of −6.92 eV for Ba, in equilibrium with O₂ gas at 1000 K and 1 bar, solid Ba₂P₂O₇ from the Materials Project and solid NbO(PO₄) from the Materials Project. Under the conditions that favour it least, it costs 2.49 eV more. Where the energy is below zero, the defect would form until it had moved the Fermi level.", "At a charge of −1 the defect can capture an electron from the conduction-band bottom, which frees 2.81 eV. Its luminescence isn't settled, since its levels aren't, so these numbers are only for information. The atoms then move, by 5.0 amu^½ Å in mass-weighted distance, and give 1.42 eV to phonons, so the emission peaks at 1.39 eV. Of that relaxation, 0.40 eV is the correction for the cell's size, mostly for the ions' polarisation beyond it. The motion and its forces are only those within the cell. By the forces that set off that motion, the phonons' mean energy is 74 meV, and so the Huang–Rhys factor is 19. That makes the band 0.77 eV wide at half its height in the cold, and 0.81 eV at 300 K. The two states' parabolas cross 0.34 eV up, which is the classical barrier to capture without light. Any error in HSE06's gap passes into these energies.", "At a charge of +2 and 0 at least one starting structure didn't settle, or rearranged the whole cell, and is left out. At a charge of 0 or above, the vacancy's holes can bond the anions around it in many ways. So further starting structures brought those anions together, or moved one towards the empty site. The most promising new structures, if any, were also relaxed in r²SCAN, and count where it finds them clearly lower. A still lower one isn't ruled out.", "These further numbers aren't settled. Another state at a charge of 0 isn't counted, since the whole cell rearranged. If it is counted, then by r²SCAN's own states, at +2, +1, 0, −1 and −2, without the trapped one, (+2/0) lies 0.92 eV above the valence-band top, and (0/−1) lies 1.37 eV above the valence-band top."]}, "run_times": {"this_property": ["Our DFT code, r²SCAN single point (27 atoms, 24 k-points): 17 s on 4 vCPUs (AMD EPYC).", "Our DFT code, HSE06 single point with band energies (27 atoms, 16 k-points, bands at 1 k-point): 2.6 min on 16 vCPUs (AMD EPYC).", "Our DFT code, r²SCAN single point with band energies (27 atoms, 54 k-points, bands at 4 k-points): 11 s on 16 vCPUs (AMD EPYC).", "Our DFT code, r²SCAN DFPT Γ-point phonons, permittivity and Born charges with their ground state (27 atoms, 24 k-points, further k-points of its own for the field's response): 68 s on 16 vCPUs (AMD EPYC).", "pydefect, finite-size charge corrections, 42 runs: 2 to 7 s each on 4 vCPUs (AMD EPYC), summing to 1.9 min.", "Its runs, timed or not, include those on the perfect crystal, and any on an element, but not those behind its hull of competing phases."]}}